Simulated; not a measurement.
{"step": "cyclo[C(CHCH)CCHCHCHCH]* → cyclo[C(CHCH)CCCHCHCH]* + H*", "face": "Mo(321)", "about": "Part of a network of reactions for the thermal atomic layer deposition of Mo on itself. The slab was cut from the crystal at rev-vdW-DF2's lattice (a = 3.149 Å), and is 8.2 Å thick, with its lowest 45% of atoms held. It has narrow (110) terraces, between close-packed steps. In rev-vdW-DF2's tests of this slab with Cl, CO and an adatom, a finer k-mesh than the energies' moved an energy of adsorption by up to 0.02 eV (0.9%), a wider cell (where the site was the same) by 0.010 eV (0.5%), and more held layers by 0.007 eV (0.4%), where the percentages are of those energies' mean size.", "method": "Plane-wave PAW DFT in our DFT code. rev-vdW-DF2 made the structures and vibrations, from starts that learned potentials proposed, and r²SCAN+rVV10, optB88-vdW and RPBE are single points on those structures. optB88-vdW is close kin to rev-vdW-DF2, so their agreement shows little, and RPBE has no dispersion, so it binds large fragments too weakly. A star marks what is adsorbed. Each fragment is alone in its cell on a clean face, where a film that grows is crowded and rough. Energies are electronic, with no zero-point energy unless they say so. The slab is Mo66, with its lowest 30 atoms held, in a cell of 1.11 nm² by 25 Å, with a dipole correction. Its k-mesh is 2×2 shifted for structures and 3×3 for energies, which are extrapolated from a Gaussian smearing of 0.2 eV. Each energy had a search for lower electronic states. rev-vdW-DF2's also tested for a magnet, and the other methods have spin only where it found one. Wavenumbers are with the slab held still, so by the reduced mass the stretch of a bond to one of its atoms is too low, by up to about half where that atom is much the lighter. Reactants and products are each at their lowest found, and apart, from runs that aren't among those timed here. Atoms count as bonded within 1.22 times the sum of their covalent radii plus 0.1 Å, and hollows of different stacking aren't told apart.", "search": "The learned potential PET-MAD began 18 scans and 40 guesses with the bonds half made, and refined the lowest, which it also tried at 24 other places. Another learned potential climbed from 32 copies of the lowest tops. DFT tried 2 of the lowest paths, and a lower one may exist. Moves between sites and conformers are taken to be faster than the step. One calculator jumped between all these structures, which is the likely cause of any warning on its trajectory's energy.", "known_errors": ["Against 15 barriers of small molecules on Ru, Rh, Ir and NiAl, derived from measurements (three are those of functionals that match molecular beams, one of them RPBE), the mean absolute error was 0.41 eV (46% of the mean size) in rev-vdW-DF2, 0.50 (55%) in r²SCAN+rVV10, 0.35 (39%) in optB88-vdW and 0.16 (18%) in RPBE. On average rev-vdW-DF2 put the 7 from the gas 0.56 eV (77%) too low, the 5 splittings on the surface 0.29 eV (31%) too low and the 3 recombinations 0.28 eV (22%) too high. In rev-vdW-DF2, 29 differences between them of over 0.2 eV (0.87 on average) were 58% off, and 86% had the right sign. So rev-vdW-DF2 missed our pass mark (0.2 eV and 25%, with differences under 50% off and 85% right in sign). RPBE met it. Trends between faces are barely tested. No measured case had a halogen, a precursor or a large ligand, or was on Mo or a silicide.", "A random 162 steps were searched again on PET-MAD alone, about three times as hard and from another seed. In rev-vdW-DF2 its top was over 0.1 eV lower (about 14% of a typical barrier) in 24, and that much higher in 11. Only 10 of the lower ones were converged saddles that lead to the products, and those were at most 0.5 eV lower.", "As a test of the program alone, VASP made r²SCAN+rVV10 single points on the same structures for 1099 steps of smaller fragments without spin. Its barriers differed from our DFT code's by a mean 0.004 eV (0.6% of their mean size), and by at most 0.03."], "outcome": "The top is a saddle that was converged on DFT's forces, with a negative curvature along its mode. DFT relaxations from its two sides gave the structures before and after it. Those could stop at 0.05 eV/Å, so either may be a shelf and no true minimum.", "top_above_the_reactants_eV": {"rev-vdW-DF2": 0.15, "r²SCAN+rVV10": 0.16, "optB88-vdW": 0.18, "RPBE": 0.16, "range": "0.03 eV, 18% of their mean size (0.03 eV without RPBE)"}, "reaction_energy_eV": {"rev-vdW-DF2": -0.97, "r²SCAN+rVV10": -1.05, "optB88-vdW": -0.99, "RPBE": -1.05, "range": "0.08 eV, 8% of their mean size (0.08 eV without RPBE)", "signs": "agree"}, "rates": {"about": "By transition-state theory, at kT/h over the highest in free energy of the top and the two sides, with no tunnelling, diffusion or count of equivalent paths. Where two fragments meet, a constant is per site, and is to be multiplied by both coverages. The adsorbate's atoms vibrate harmonically on a rigid slab, with imaginary modes and those under 50 cm⁻¹ raised to that, which understates the entropy of what is loosely bound.", "°C": [200, 300, 400], "forward": {"rev-vdW-DF2_zero_point_change_to_the_top_eV": -0.11, "rev-vdW-DF2_prefactor_over_the_top_at_300_°C_per_s": "8.5e+12", "log10_rate_constant_per_s": {"rev-vdW-DF2": [12.4, 12.6, 12.7], "r²SCAN+rVV10": [12.4, 12.6, 12.7], "optB88-vdW": [12.1, 12.3, 12.5], "RPBE": [12.4, 12.6, 12.7], "range": [0.3, 0.3, 0.2], "range_without_RPBE": [0.3, 0.3, 0.2]}}, "backward": {"rev-vdW-DF2_zero_point_change_to_the_top_eV": -0.03, "rev-vdW-DF2_prefactor_over_the_top_at_300_°C_per_s": "7.8e+12", "log10_rate_constant_per_s": {"rev-vdW-DF2": [1.2, 3.3, 4.8], "r²SCAN+rVV10": [0.3, 2.6, 4.1], "optB88-vdW": [0.7, 2.9, 4.4], "RPBE": [0.4, 2.6, 4.2], "range": [0.9, 0.7, 0.7], "range_without_RPBE": [0.9, 0.7, 0.7]}}}, "in_rev-vdW-DF2": {"apart": {"cyclo[C(CHCH)CCHCHCHCH]*": "C to 3 Mo (×2); H to 1 Mo (×2); C to 1 Mo (×4); C to 2 Mo (×2)", "cyclo[C(CHCH)CCCHCHCH]*": "C to 3 Mo (×3); H to 1 Mo; C to 1 Mo (×4); C to 2 Mo", "H*": "H to 2 Mo"}, "along_the_path": {"before": {"eV_against_the_top_on_the_structures_mesh": -0.14, "parting_C7–H8_Å": 1.16, "bonded": "C to 3 Mo (×2); H to 1 Mo (×2); C to 1 Mo (×4); C to 2 Mo (×2)"}, "top": {"eV_against_the_top_on_the_structures_mesh": 0.0, "parting_C7–H8_Å": 1.44, "bonded": "C to 3 Mo (×2); H to 1 Mo (×2); C to 1 Mo (×4); C to 2 Mo (×2)"}, "after": {"eV_against_the_top_on_the_structures_mesh": -0.96, "parting_C7–H8_Å": 2.89, "bonded": "C to 3 Mo (×2); H to 1 Mo; C to 1 Mo (×4); C to 4 Mo; H to 3 Mo; C to 2 Mo"}}, "at_the_top": {"bonds_to_the_slab_Å": {"C1–Mo(s)": [2.19, 2.21, 2.29], "H2–Mo(s)": [1.99], "C3–Mo(s)": [2.5], "C5–Mo(s)": [2.35], "C6–Mo(s)": [2.26, 2.27, 2.43], "C7–Mo(s)": [2.12, 2.37], "H8–Mo(s)": [1.8], "C9–Mo(s)": [2.36], "C11–Mo(s)": [2.29], "C13–Mo(s)": [2.41, 2.65]}, "own_bonds_Å": {"C1–H2": 1.16, "C1–C3": 1.47, "C3–C5": 1.44, "C5–C6": 1.47, "C6–C7": 1.49, "C7–C9": 1.46, "C9–C11": 1.42, "C5–C13": 1.45, "C11–C13": 1.44}, "bader_charge_e": -2.39, "bader_charges_e": {"C1": -0.67, "C3": -0.17, "C5": -0.09, "C6": -0.52, "C7": -0.42, "C9": -0.17, "C11": -0.15, "C13": -0.21}, "work_function_eV": {"clean": 4.45, "with_it": 3.98}, "d_band_centre_of_the_bonded_atoms_when_clean_eV": -0.2, "largest_move_of_a_slab_atom_Å": 0.16, "wavenumbers_cm-1": "822i 122 219 231 255 272 293 341 356 424 429 481 509 547 562 588 609 632 700 726 760 773 811 892 961 989 1076 1081 1134 1170 1237 1273 1314 1359 1391 1402 1686 2363 2956 2988 3019 3088", "structure_Å": "C1 0.00 0.00 0.50; H2 -0.41 0.94 1.05; C3 -0.39 -1.16 1.32; H4 -1.09 -1.02 2.15; C5 0.58 -2.22 1.39; C6 1.78 -2.09 0.54; C7 2.72 -3.23 0.58; H8 4.11 -2.99 0.85; C9 2.54 -4.37 1.47; H10 3.43 -4.96 1.75; C11 1.33 -4.49 2.20; H12 1.21 -5.27 2.95; C13 0.30 -3.50 2.01; H14 -0.57 -3.57 2.68; Mo(s) -1.05 -0.61 -1.44; Mo(s) 1.89 -0.12 -0.59; Mo(s) -0.07 1.87 -0.67; Mo(s) -1.08 -3.21 0.05; Mo(s) 0.95 -2.54 -1.51; Mo(s) 3.92 -1.94 -0.60; Mo(s) 2.96 -4.36 -1.49; Mo(s) 0.83 -5.24 0.09"}}, "run_times": ["a search for a fragment's poses with the learned potential PET-MAD (80 atoms): 1,011 s on 16 vCPUs (Intel Xeon).", "a search for a step's saddles with the learned potential PET-MAD (80 atoms): 562 s on 16 vCPUs (Intel Xeon).", "rev-vdW-DF2 search for a saddle and its ends in our DFT code, with the learned potential PET-MAD choosing the steps (80 atoms): 633 s on 16 vCPUs (AMD EPYC).", "rev-vdW-DF2 relaxation of a slab in our DFT code (66 atoms): 29 s on 16 vCPUs (AMD EPYC).", "rev-vdW-DF2 single point on a slab in our DFT code, with a search for lower electronic states, 3 runs (66 to 80 atoms): 16 to 319 s each on 16 vCPUs (AMD EPYC).", "r²SCAN+rVV10 single point on a slab in our DFT code, with a search for lower electronic states, 2 runs (66 to 80 atoms): 117 to 151 s each on 16 vCPUs (AMD EPYC).", "optB88-vdW single point on a slab in our DFT code, with a search for lower electronic states, 2 runs (66 to 80 atoms): 36 to 75 s each on 16 vCPUs (AMD EPYC).", "RPBE single point on a slab in our DFT code, with a search for lower electronic states, 2 runs (66 to 80 atoms): 34 to 53 s each on 16 vCPUs (AMD EPYC).", "searches for saddles and their ends with a learned potential, and not DFT (80 atoms): 22 s on one shared H100.", "rev-vdW-DF2 force constants of an adsorbate by finite differences in our DFT code, 3 runs (80 atoms): 970 to 1,546 s each on 16 vCPUs (Intel Xeon)."]}